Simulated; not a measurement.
{"formula": "Ag2MnPdCl6", "space_group": "R3", "property": "effective masses", "method": {"name": "r²SCAN+U without spin–orbit coupling or phonons, as the bare bands' conductivity masses, averaged over each edge's carriers at 300 K", "program": "The DFT code and BoltzTraP2 26.3.1"}, "notes": ["A carrier's mass is the harmonic mean over directions.", "The distance to the next band is the least at one k-point, among the states within 0.1 eV of the edge.", "A density-of-states mass is that of one band with both spins which would hold as many carriers.", "The moments are held in their order, which a real crystal may have lost at 300 K. Another order, even of nearly the same energy, can halve or double a heavy mass.", "These masses can depend strongly on the U, and with the same U two codes differed by a quarter in one of our tests. Real carriers in such a crystal may hop as small polarons, which are left out.", "Coordinates of k are in the reciprocal axes of the conventional cell.", "The remaining notes are on the crystal's structure and ground state.", "r²SCAN+U can choose the wrong magnetic order, or give one to a crystal that really has none."], "caution": "Some of these results are doubtful; see the notes after them.", "structure": {"cell": {"a": 6.647, "c": 17.244}, "sites": [["Ag", "3a", 0, 0, 0], ["Ag", "3a", 0, 0, 0.5001], ["Mn", "3a", 0, 0, 0.7162], ["Pd", "3a", 0, 0, 0.2155], ["Cl", "9b", -0.0048, 0.6192, 0.462], ["Cl", "9b", 0.0488, 0.3401, 0.2956]], "relaxed_in": "r²SCAN+U (U = 1.7 eV on Mn)", "starting_structure": "a calculated one from the Alexandria database"}, "values": {"electron_mass_mₑ": 1.8, "electron_masses_by_direction_mₑ": {"in the ab plane": 2.1, "along c": 1.4}, "electron_density_of_states_mass_mₑ": 3.5, "effective_density_of_conduction_states_at_300_K_per_cm3": 1.7e+20, "conduction_bottom_at": "near k = (0.38, −0.29, 0.87)", "distance_to_the_next_conduction_band_of_its_spin_eV": 0.27, "distance_to_the_conduction_bottom_of_the_other_spin_eV": 2.34, "hole_mass_mₑ": 3.3, "hole_masses_by_direction_mₑ": {"in the ab plane": 2.5, "along c": 10}, "hole_density_of_states_mass_mₑ": 4.1, "effective_density_of_valence_states_at_300_K_per_cm3": 2.1e+20, "valence_top_at": "near k = (0, 0, 1.2)", "distance_to_the_next_valence_band_of_its_spin_eV": 0.0, "distance_to_the_valence_top_of_the_other_spin_eV": 0.12}, "ground_state": {"method": "r²SCAN+U", "program": "dft", "energy_above_hull_meV_per_atom": 43, "magnetic_order": "ferrimagnetic"}, "notes_on_the_results": {"notes": ["HSE06 puts the conduction bottom at zone-boundary point k = (0, 0.5, 1), so the electrons' masses may differ from these.", "The gap of these bands, 1.06 eV, is well under HSE06's, 2.15, but HSE06 can overstate the gaps of such compounds, so either may be the nearer.", "The remaining notes are on the crystal's structure and ground state.", "The crystal has moments on Pd, which has no U, and in our tests on such compounds the gap in r²SCAN+U was typically a third of HSE06's."], "on_the_method": {"known_error": "We have no test on magnets or on bands as narrow as its holes', whose masses depend strongly on the functional and the U, and whose real carriers often hop as small polarons."}}, "run_times": {"this_property": ["r²SCAN+U single point with band energies, 6 runs (10 atoms, 6×6×6 k-mesh, spin-polarised): from 16 s (bands at 2 k-points) to 79 s (bands at 289 k-points) on 16 vCPUs, summing to 4.0 min.", "BoltzTraP2, band interpolation and Boltzmann transport (10 atoms, 10 bands, 574 irreducible k-points): 11 s on 4 vCPUs (AMD EPYC).", "Together these used 66 vCPU-minutes."]}}